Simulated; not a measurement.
{"material": "LaIr₅ on InAlAs₂(110)", "family": "metallic compounds on III–V and II–VI semiconductors", "design": {"semiconductor": "InAlAs2", "face": "(110)", "contact": "LaIr5"}, "name": "LaIr₅ on InAlAs₂(110)", "semiconductor": "InAlAs2", "semiconductor_face": "(110)", "contact": "LaIr5", "contact_structure": "relaxed from COD 1523280", "contact_space_group": "P6/mmm", "spin": "none, so any magnetic order is left out", "terminating_element": null, "segregated_element": null, "method": "Periodic cells of alternating semiconductor and contact, each with two interfaces and its own orientation of the contact, which takes the strain. The learned potential PET-MAD chose each cell's endings and arrangement. Our DFT code then relaxed all but the semiconductor's middle in r²SCAN (PAW, 480 eV). A barrier joins r²SCAN's Fermi level to the bulk's HSE06 band edges through the electrostatic potential in that middle, with spin–orbit coupling in the valence edge. It and the interface energy are means of the cell's two interfaces. The interface energy is against the bulk semiconductor and the strained contact, whose strain energy is the learned potential's, at the chemical potentials given, which are in the middle of any range that is left free, and against the pure element for any added atoms. That with no reservoir has each cell at the potentials that favour it least, of those that the two crystals allow with the difference between the two mixed elements held as given. A relaxation has settled once its forces are under 0.12 eV/Å and the next step promises under 0.03 eV, or once they are under 0.35 eV/Å and two steps have gained under 0.03 eV.", "check_against_measurements": {"summary": "This method failed its comparison with measurements on such contacts. Against 47 published barriers of cleanly laid contacts on III–V crystals, nearly all pure metals and two on an antimony-covered face, it was 0.30 eV off (root mean square), and 0.19 eV too low on average. The difference between two contacts on one crystal was 0.22 eV off, which is worse than the 0.17 eV of predicting none, though the difference between two semiconductors under one metal did beat that. These compounds, the ordered alloys and interface energies are unchecked. So these values are this method's, and aren't known to be a real contact's.", "properties": {}}, "notes": ["arsenic's chemical potential is against its layers as r²SCAN relaxed them, which lie much further apart than in grey arsenic", "every interface is clean and at 0 K; the search lets the outer 3 to 4 Å of each crystal mix, which for a reactive metal can take up most or all of the contact, as that may be only 11 Å thick", "the search is short and can miss the lowest arrangement, and the barriers have no image lowering or band bending", "the k-mesh is shifted to leave out the zone's centre, so states at a band's very edge aren't sampled; a negative barrier means that the Fermi level lies in the band, and its size is rough", "VASP supplied the band edges' small steps from the k-mesh to the true extrema, and the spin–orbit shift", "the two mixed elements' chemical potentials differ as the energies of formation of InAs and AlAs do, or as nearly as the contact allows", "InAlAs₂ is an ordered crystal, which stands for the alloy with equal parts"], "caution": "Some of these results are doubtful; see the notes after them.", "electron_barrier_eV": 0.39, "hole_barrier_eV": 0.97, "hse06_band_gap_eV": 1.36, "interface_energy_J_per_m2": -0.27, "interface_energy_with_no_reservoir_J_per_m2": 0.19, "values_are": "means over the cells", "cells_without_a_result": 0, "barrier_standard_error_eV": 0.14, "barrier_standard_error_is": "from the difference between a cell's two interfaces", "chemical_potentials_against_the_elements_eV": {"In": -0.37, "Al": -0.85, "As": -0.37, "La": -0.94, "Ir": -0.19}, "cells": [{"contact_face": "(10-11)", "contact_strains_percent": [3.5, -6.7], "area_angstrom2": 98.1, "formula": "Al26As51In24Ir66La19", "electron_barrier_eV": 0.45, "hole_barrier_eV": 0.91, "interface_energy_J_per_m2": -0.37, "rough_electron_barriers_at_the_semiconductors_upper_and_lower_faces_from_the_field_in_its_middle_eV": [0.34, 0.55], "depth_of_the_deepest_atom_whose_bonding_differs_from_the_bulks_angstrom": 4.0, "k_mesh": [4, 4, 1], "largest_force_eV_per_angstrom": 0.114, "relaxation_settled": true, "thickest_mixed_layer_angstrom": 2.6, "contact_atoms": 85, "contact_atoms_over_3.6_angstrom_from_the_semiconductors": 54, "structure_from_the_learned_potential": {"lattice_angstrom": [[8.311, 5.901, 0.0], [-8.311, 5.901, 0.0], [-7.107, 0.95, 41.436]], "species": ["La", "La", "La", "Ir", "Ir", "Ir", "Ir", "Ir", "Ir", "Ir", "Ir", "Ir", "Ir", "Ir", "Ir", "Ir", "Ir", "Ir", "La", "La", "La", "Ir", "Ir", "Ir", "Ir", "Ir", "As", "Ir", "Al", "La", "In", "As", "As", "Al", "La", "As", "In", "As", "As", "As", "In", "In", "Al", "Al", "Al", "As", "Al", "As", "As", "As", "As", "As", "As", "As", "In", "In", "In", "In", "Al", "As", "Al", "As", "Al", "As", "Al", "As", "As", "As", "As", "As", "In", "In", "In", "In", "Al", "As", "Al", "As", "Al", "As", "Al", "As", "As", "As", "As", "As", "In", "In", "In", "In", "Al", "As", "Al", "As", "Al", "As", "Al", "As", "As", "As", "As", "As", "In", "In", "In", "In", "Al", "Al", "As", "Al", "Al", "As", "As", "As", "In", "In", "As", "As", "As", "As", "In", "In", "La", "Al", "As", "Al", "As", "Al", "Al", "La", "As", "Ir", "As", "Ir", "Ir", "Ir", "Ir", "Ir", "La", "La", "La", "Ir", "Ir", "Ir", "Ir", "Ir", "Ir", "Ir", "Ir", "Ir", "Ir", "Ir", "Ir", "Ir", "Ir", "Ir", "La", "La", "La", "Ir", "Ir", "Ir", "Ir", "Ir", "Ir", "Ir", "Ir", "Ir", "Ir", "Ir", "Ir", "La", "La", "La", "Ir", "Ir", "Ir", "Ir", "Ir", "Ir", "Ir", "Ir", "Ir", "Ir", "Ir", "Ir"], "cartesian_positions_angstrom": [[-0.268, 7.285, -16.588], [-5.711, 7.209, -16.328], [5.398, 7.194, -16.266], [1.067, 4.364, -16.441], [-1.647, 4.31, -16.369], [-1.68, 10.145, -16.324], [-4.461, 4.207, -16.283], [1.189, 10.088, -16.006], [4.013, 4.053, -15.996], [2.506, 8.011, -15.36], [-0.241, 2.52, -14.88], [-2.643, 8.258, -14.761], [8.046, 5.901, -14.722], [-3.165, 5.812, -14.722], [2.468, 5.68, -14.492], [2.158, 3.161, -14.249], [-2.83, 3.224, -14.218], [-0.428, 9.307, -14.038], [-0.463, 5.02, -13.598], [-5.663, 4.53, -13.353], [5.176, 4.744, -13.229], [3.83, 7.517, -13.089], [1.107, 7.516, -13.052], [-4.509, 7.657, -12.89], [-1.606, 1.402, -12.786], [1.088, 1.29, -12.745], [-2.955, 5.946, -12.249], [-1.578, 7.869, -12.207], [-0.273, 11.004, -12.149], [2.31, 4.441, -11.641], [-3.024, 3.232, -11.276], [2.573, 7.381, -11.042], [-5.696, 7.178, -10.862], [0.058, 6.796, -10.827], [-0.407, 1.669, -10.102], [-4.362, 5.006, -9.592], [-2.093, 8.647, -9.672], [0.028, 4.664, -9.462], [4.37, 4.666, -9.391], [-0.146, 10.496, -9.422], [2.082, 9.159, -9.101], [2.394, 3.144, -8.75], [-4.094, 5.884, -7.273], [4.268, 5.97, -7.263], [-0.018, 5.926, -7.273], [6.22, 7.44, -7.438], [-0.216, 11.768, -7.228], [-2.077, 7.3, -7.349], [2.1, 7.258, -7.27], [-6.308, 7.098, -7.133], [-4.156, 4.554, -5.194], [0.0, 10.455, -5.194], [0.0, 4.554, -5.194], [4.156, 4.554, -5.194], [2.078, 8.852, -5.194], [-2.078, 8.852, -5.194], [-2.078, 2.951, -5.194], [2.078, 2.951, -5.194], [-4.156, 5.901, -3.117], [2.078, 7.249, -3.117], [8.311, 5.901, -3.117], [-2.078, 7.249, -3.117], [0.0, 5.901, -3.117], [6.233, 7.249, -3.117], [4.156, 5.901, -3.117], [-6.233, 7.249, -3.117], [-4.156, 4.554, -1.039], [0.0, 10.455, -1.039], [0.0, 4.554, -1.039], [4.156, 4.554, -1.039], [2.078, 8.852, -1.039], [-2.078, 8.852, -1.039], [-2.078, 2.951, -1.039], [2.078, 2.951, -1.039], [-4.156, 5.901, 1.039], [2.078, 7.249, 1.039], [8.311, 5.901, 1.039], [-2.078, 7.249, 1.039], [0.0, 5.901, 1.039], [6.233, 7.249, 1.039], [4.156, 5.901, 1.039], [-6.233, 7.249, 1.039], [-4.156, 4.554, 3.117], [0.0, 10.455, 3.117], [0.0, 4.554, 3.117], [4.156, 4.554, 3.117], [2.078, 8.852, 3.117], [-2.078, 8.852, 3.117], [-2.078, 2.951, 3.117], [2.078, 2.951, 3.117], [-4.156, 5.901, 5.194], [2.078, 7.249, 5.194], [8.311, 5.901, 5.194], [-2.078, 7.249, 5.194], [0.0, 5.901, 5.194], [6.233, 7.249, 5.194], [4.156, 5.901, 5.194], [-6.233, 7.249, 5.194], [4.134, 4.427, 7.183], [-4.171, 4.577, 7.267], [-0.007, 4.531, 7.297], [0.02, 10.519, 7.328], [-2.011, 8.876, 7.218], [2.079, 8.863, 7.275], [-2.122, 2.947, 7.29], [2.028, 2.896, 7.308], [4.1, 5.715, 9.219], [-4.219, 5.97, 9.289], [-2.0, 7.155, 9.224], [0.18, 5.899, 9.346], [-0.01, 11.929, 9.392], [6.096, 7.194, 9.334], [2.183, 7.322, 9.402], [-6.241, 7.373, 9.536], [-2.056, 8.847, 11.14], [4.401, 8.023, 11.199], [0.08, 10.58, 11.432], [-4.365, 4.725, 11.402], [4.139, 4.455, 11.511], [0.607, 4.807, 11.56], [2.299, 2.534, 12.055], [-1.853, 4.43, 12.315], [1.348, 8.125, 12.349], [3.776, 6.312, 13.243], [-1.725, 1.757, 13.236], [-7.753, 6.3, 13.239], [-1.976, 7.135, 13.297], [-4.473, 5.615, 13.808], [0.804, 5.544, 14.034], [-1.942, 10.277, 14.014], [3.619, 9.054, 14.598], [-6.028, 7.226, 14.659], [0.761, 3.189, 14.856], [2.39, 6.962, 15.197], [5.106, 7.135, 15.107], [-0.481, 7.368, 15.144], [-0.474, 1.103, 15.362], [-3.197, 7.268, 15.392], [-1.956, 4.14, 15.768], [3.563, 3.987, 15.942], [0.957, 9.901, 15.889], [-4.832, 5.684, 16.561], [6.228, 5.523, 16.747], [0.71, 5.594, 16.675], [3.676, 8.934, 17.052], [-1.896, 8.907, 17.118], [0.831, 2.986, 17.246], [-7.073, 6.446, 17.363], [3.977, 6.471, 17.518], [-1.557, 6.473, 17.459], [-3.149, 4.706, 18.474], [2.389, 4.676, 18.517], [-0.317, 10.551, 18.521], [-5.97, 4.495, 18.818], [-0.465, 4.532, 18.883], [5.074, 4.472, 18.93], [-1.684, 1.586, 18.855], [-4.475, 7.468, 18.871], [1.071, 7.509, 18.839], [3.96, 8.739, 19.838], [1.191, 2.892, 19.956], [-1.548, 8.725, 19.894], [3.672, 6.268, 20.305], [-7.317, 6.326, 20.115], [-1.884, 6.247, 20.356], [-2.127, 3.74, 20.773], [3.397, 3.793, 20.834], [0.596, 9.802, 20.87], [-0.504, 1.954, 21.849], [-3.294, 7.961, 21.814], [2.174, 7.973, 21.762], [-2.077, 10.818, 22.032], [-4.746, 4.877, 21.976], [0.699, 4.968, 21.894], [4.951, 7.769, 22.111], [-6.038, 7.721, 22.142], [-0.571, 7.816, 22.17], [3.36, 6.042, 23.089], [-7.497, 5.728, 22.739], [-2.194, 6.075, 23.184], [3.61, 3.598, 23.494], [0.93, 9.334, 23.835], [-1.814, 3.63, 23.38], [6.49, 7.121, 24.103], [-4.366, 7.033, 24.183], [1.158, 6.892, 24.035]]}, "structure_relaxed_in_r2scan": {"lattice_angstrom": [[8.311, 5.901, 0.0], [-8.311, 5.901, 0.0], [-7.083, 1.078, 41.49]], "species": ["La", "La", "La", "Ir", "Ir", "Ir", "Ir", "Ir", "Ir", "Ir", "Ir", "Ir", "Ir", "Ir", "Ir", "Ir", "Ir", "Ir", "La", "La", "La", "Ir", "Ir", "Ir", "Ir", "Ir", "As", "Ir", "Al", "La", "In", "As", "As", "Al", "La", "As", "In", "As", "As", "As", "In", "In", "Al", "Al", "Al", "As", "Al", "As", "As", "As", "As", "As", "As", "As", "In", "In", "In", "In", "Al", "As", "Al", "As", "Al", "As", "Al", "As", "As", "As", "As", "As", "In", "In", "In", "In", "Al", "As", "Al", "As", "Al", "As", "Al", "As", "As", "As", "As", "As", "In", "In", "In", "In", "Al", "As", "Al", "As", "Al", "As", "Al", "As", "As", "As", "As", "As", "In", "In", "In", "In", "Al", "Al", "As", "Al", "Al", "As", "As", "As", "In", "In", "As", "As", "As", "As", "In", "In", "La", "Al", "As", "Al", "As", "Al", "Al", "La", "As", "Ir", "As", "Ir", "Ir", "Ir", "Ir", "Ir", "La", "La", "La", "Ir", "Ir", "Ir", "Ir", "Ir", "Ir", "Ir", "Ir", "Ir", "Ir", "Ir", "Ir", "Ir", "Ir", "Ir", "La", "La", "La", "Ir", "Ir", "Ir", "Ir", "Ir", "Ir", "Ir", "Ir", "Ir", "Ir", "Ir", "Ir", "La", "La", "La", "Ir", "Ir", "Ir", "Ir", "Ir", "Ir", "Ir", "Ir", "Ir", "Ir", "Ir", "Ir"], "cartesian_positions_angstrom": [[-0.305, 7.231, -16.558], [-5.737, 7.161, -16.356], [5.382, 7.214, -16.355], [1.053, 4.287, -16.422], [-1.664, 4.293, -16.36], [-1.675, 10.126, -16.369], [-4.473, 4.208, -16.23], [1.164, 10.057, -16.06], [3.96, 4.016, -16.012], [2.498, 7.988, -15.367], [-0.243, 2.486, -14.9], [-2.644, 8.249, -14.817], [8.002, 5.898, -14.797], [-3.162, 5.808, -14.628], [2.372, 5.674, -14.462], [2.135, 3.163, -14.253], [-2.85, 3.185, -14.251], [-0.452, 9.331, -14.062], [-0.502, 4.941, -13.522], [-5.694, 4.593, -13.351], [5.131, 4.736, -13.319], [3.784, 7.536, -13.099], [1.086, 7.542, -13.056], [-4.477, 7.653, -12.935], [-1.604, 1.379, -12.829], [1.014, 1.291, -12.764], [-2.93, 5.993, -12.134], [-1.576, 7.942, -12.176], [-0.36, 10.969, -12.145], [2.303, 4.497, -11.612], [-3.044, 3.153, -11.301], [2.52, 7.395, -11.039], [-5.729, 7.245, -10.924], [0.031, 6.829, -10.816], [-0.435, 1.681, -10.101], [-4.295, 4.969, -9.64], [-2.143, 8.689, -9.666], [-0.012, 4.68, -9.483], [4.327, 4.692, -9.362], [-0.176, 10.507, -9.378], [2.071, 9.217, -9.114], [2.336, 3.167, -8.741], [-4.085, 5.882, -7.305], [4.273, 5.979, -7.257], [-0.004, 5.938, -7.287], [6.22, 7.452, -7.423], [-0.213, 11.784, -7.208], [-2.07, 7.302, -7.347], [2.11, 7.282, -7.286], [-6.298, 7.099, -7.131], [-4.156, 4.554, -5.194], [0.0, 10.455, -5.194], [0.0, 4.554, -5.194], [4.156, 4.554, -5.194], [2.078, 8.852, -5.194], [-2.078, 8.852, -5.194], [-2.078, 2.951, -5.194], [2.078, 2.951, -5.194], [-4.156, 5.901, -3.117], [2.078, 7.249, -3.117], [8.311, 5.901, -3.117], [-2.078, 7.249, -3.117], [0.0, 5.901, -3.117], [6.233, 7.249, -3.117], [4.156, 5.901, -3.117], [-6.233, 7.249, -3.117], [-4.156, 4.554, -1.039], [0.0, 10.455, -1.039], [0.0, 4.554, -1.039], [4.156, 4.554, -1.039], [2.078, 8.852, -1.039], [-2.078, 8.852, -1.039], [-2.078, 2.951, -1.039], [2.078, 2.951, -1.039], [-4.156, 5.901, 1.039], [2.078, 7.249, 1.039], [8.311, 5.901, 1.039], [-2.078, 7.249, 1.039], [0.0, 5.901, 1.039], [6.233, 7.249, 1.039], [4.156, 5.901, 1.039], [-6.233, 7.249, 1.039], [-4.156, 4.554, 3.117], [0.0, 10.455, 3.117], [0.0, 4.554, 3.117], [4.156, 4.554, 3.117], [2.078, 8.852, 3.117], [-2.078, 8.852, 3.117], [-2.078, 2.951, 3.117], [2.078, 2.951, 3.117], [-4.156, 5.901, 5.194], [2.078, 7.249, 5.194], [8.311, 5.901, 5.194], [-2.078, 7.249, 5.194], [0.0, 5.901, 5.194], [6.233, 7.249, 5.194], [4.156, 5.901, 5.194], [-6.233, 7.249, 5.194], [4.133, 4.404, 7.16], [-4.171, 4.571, 7.26], [-0.0, 4.523, 7.287], [0.021, 10.5, 7.311], [-2.01, 8.853, 7.237], [2.083, 8.856, 7.286], [-2.118, 2.948, 7.291], [2.028, 2.872, 7.33], [4.104, 5.703, 9.19], [-4.215, 5.932, 9.316], [-1.998, 7.123, 9.228], [0.19, 5.876, 9.354], [-0.008, 11.878, 9.394], [6.116, 7.168, 9.307], [2.185, 7.304, 9.387], [-6.244, 7.336, 9.537], [-2.043, 8.8, 11.165], [4.473, 7.968, 11.217], [0.056, 10.56, 11.448], [-4.362, 4.673, 11.424], [4.158, 4.445, 11.454], [0.596, 4.803, 11.576], [2.33, 2.542, 12.062], [-1.853, 4.376, 12.339], [1.415, 8.134, 12.334], [3.776, 6.234, 13.238], [-1.701, 1.729, 13.28], [-7.718, 6.23, 13.272], [-1.978, 7.07, 13.327], [-4.496, 5.548, 13.844], [0.794, 5.53, 14.067], [-1.958, 10.258, 14.054], [3.62, 9.061, 14.667], [-5.984, 7.259, 14.578], [0.819, 3.209, 14.909], [2.406, 6.932, 15.185], [5.091, 7.084, 15.081], [-0.508, 7.357, 15.169], [-0.435, 1.113, 15.378], [-3.192, 7.278, 15.404], [-1.947, 4.083, 15.841], [3.587, 4.019, 16.042], [0.944, 9.905, 15.928], [-4.835, 5.714, 16.575], [6.217, 5.514, 16.752], [0.691, 5.643, 16.733], [3.632, 8.947, 17.121], [-1.87, 8.89, 17.182], [0.815, 3.032, 17.299], [-7.055, 6.507, 17.39], [4.0, 6.514, 17.552], [-1.595, 6.467, 17.465], [-3.203, 4.771, 18.513], [2.344, 4.772, 18.609], [-0.328, 10.626, 18.545], [-5.982, 4.573, 18.833], [-0.496, 4.578, 18.926], [5.065, 4.539, 18.946], [-1.7, 1.589, 18.94], [-4.487, 7.531, 18.972], [1.023, 7.554, 18.916], [3.985, 8.807, 19.875], [1.194, 2.946, 20.003], [-1.534, 8.844, 19.964], [3.686, 6.353, 20.316], [-7.338, 6.389, 20.161], [-1.878, 6.356, 20.319], [-2.164, 3.848, 20.823], [3.366, 3.907, 20.896], [0.596, 9.886, 20.949], [-0.495, 2.047, 21.932], [-3.304, 8.04, 21.888], [2.196, 8.031, 21.774], [-2.048, 10.904, 22.16], [-4.747, 4.968, 22.011], [0.679, 5.004, 21.974], [4.993, 7.845, 22.156], [-6.027, 7.853, 22.196], [-0.549, 7.826, 22.157], [3.355, 6.088, 23.048], [-7.47, 5.841, 22.759], [-2.202, 6.15, 23.22], [3.655, 3.681, 23.601], [0.884, 9.456, 23.814], [-1.854, 3.718, 23.418], [6.481, 7.26, 24.237], [-4.338, 7.108, 24.221], [1.201, 7.013, 24.042]]}}, {"contact_face": "(10-10)", "contact_strains_percent": [6.6, -0.1], "area_angstrom2": 98.1, "formula": "Al29As52In24Ir63La18", "electron_barrier_eV": 0.34, "hole_barrier_eV": 1.02, "interface_energy_J_per_m2": -0.17, "rough_electron_barriers_at_the_semiconductors_upper_and_lower_faces_from_the_field_in_its_middle_eV": [0.09, 0.59], "k_mesh": [4, 2, 1], "largest_force_eV_per_angstrom": 0.115, "relaxation_settled": true, "thickest_mixed_layer_angstrom": 3.5, "contact_atoms": 81, "contact_atoms_over_3.6_angstrom_from_the_semiconductors": 52, "structure_from_the_learned_potential": {"lattice_angstrom": [[4.156, 5.901, 0.0], [-12.467, 5.901, 0.0], [-6.416, 0.36, 42.602]], "species": ["Ir", "Ir", "Ir", "Ir", "Ir", "Ir", "Ir", "Ir", "Ir", "Ir", "Ir", "Ir", "Ir", "Ir", "Ir", "Ir", "La", "La", "Al", "Ir", "La", "La", "Ir", "Ir", "Al", "As", "As", "As", "La", "As", "Al", "Al", "As", "As", "As", "In", "In", "In", "As", "In", "Al", "Al", "Al", "Al", "As", "As", "As", "As", "As", "As", "As", "As", "In", "In", "In", "In", "Al", "As", "Al", "As", "Al", "As", "Al", "As", "As", "As", "As", "As", "In", "In", "In", "In", "Al", "As", "Al", "As", "Al", "As", "Al", "As", "As", "As", "As", "As", "In", "In", "In", "In", "Al", "As", "Al", "As", "Al", "As", "Al", "As", "As", "As", "As", "As", "In", "In", "In", "In", "Al", "Al", "As", "Al", "As", "Al", "As", "As", "As", "As", "In", "In", "In", "In", "As", "As", "La", "Al", "Al", "As", "As", "As", "As", "Al", "Al", "La", "Ir", "Ir", "Ir", "Ir", "La", "La", "La", "Al", "Ir", "Ir", "Ir", "Ir", "Ir", "Ir", "Ir", "Ir", "Ir", "Ir", "Ir", "Ir", "Ir", "Ir", "Ir", "Ir", "La", "La", "La", "La", "Ir", "Ir", "Ir", "Ir", "Ir", "Ir", "Ir", "Ir", "Ir", "Ir", "Ir", "Ir", "Ir", "Ir", "Ir", "Ir", "Ir", "Ir", "Ir", "Ir", "La", "La", "La", "La", "Ir", "Ir", "Ir", "Ir"], "cartesian_positions_angstrom": [[-5.594, 10.248, -16.893], [1.691, 2.805, -16.428], [0.712, 7.405, -16.748], [-4.816, 5.846, -16.419], [-6.487, 7.875, -15.965], [-8.957, 6.836, -15.892], [-0.279, 4.555, -15.831], [2.268, 5.441, -15.786], [-2.841, 4.07, -15.825], [-5.374, 3.165, -15.858], [-3.831, 8.329, -15.82], [-11.66, 6.176, -15.801], [-1.189, 2.01, -15.28], [-1.959, 6.512, -15.054], [-8.51, 9.426, -14.913], [-6.874, 5.228, -14.837], [-5.646, 10.408, -14.005], [1.226, 2.922, -13.572], [-7.613, 7.341, -13.766], [-2.477, 8.824, -13.633], [0.468, 7.22, -13.68], [-4.131, 5.957, -13.449], [-1.514, 4.084, -13.494], [3.614, 5.876, -13.485], [-8.342, 9.569, -12.424], [-1.314, 2.062, -11.958], [-6.09, 8.18, -11.866], [-1.967, 7.748, -11.561], [-6.908, 5.106, -11.478], [-9.513, 7.242, -11.448], [-11.88, 6.258, -11.383], [-1.33, 5.328, -11.458], [-4.171, 4.689, -9.61], [-0.054, 4.587, -9.425], [-8.212, 10.678, -9.366], [-10.296, 8.975, -9.472], [-2.147, 2.882, -9.433], [-6.27, 8.863, -9.302], [-8.307, 4.435, -9.075], [-1.975, 8.82, -9.094], [-4.168, 5.816, -7.365], [0.024, 5.837, -7.29], [-8.347, 5.923, -7.202], [-8.28, 11.878, -7.228], [-10.372, 7.356, -7.344], [-2.1, 1.341, -7.307], [-6.25, 7.199, -7.289], [-2.055, 7.119, -7.19], [-8.311, 4.554, -5.194], [-4.156, 4.554, -5.194], [-8.311, 10.455, -5.194], [0.0, 4.554, -5.194], [-6.233, 8.852, -5.194], [-6.233, 2.951, -5.194], [2.078, 2.951, -5.194], [-2.078, 2.951, -5.194], [-8.311, 5.901, -3.117], [-6.233, 7.249, -3.117], [-4.156, 5.901, -3.117], [-2.078, 7.249, -3.117], [4.156, 5.901, -3.117], [-10.389, 7.249, -3.117], [0.0, 5.901, -3.117], [-2.078, 1.348, -3.117], [-8.311, 4.554, -1.039], [-4.156, 4.554, -1.039], [-8.311, 10.455, -1.039], [0.0, 4.554, -1.039], [-6.233, 8.852, -1.039], [-6.233, 2.951, -1.039], [2.078, 2.951, -1.039], [-2.078, 2.951, -1.039], [-8.311, 5.901, 1.039], [-6.233, 7.249, 1.039], [-4.156, 5.901, 1.039], [-2.078, 7.249, 1.039], [4.156, 5.901, 1.039], [-10.389, 7.249, 1.039], [0.0, 5.901, 1.039], [-2.078, 1.348, 1.039], [-8.311, 4.554, 3.117], [-4.156, 4.554, 3.117], [-8.311, 10.455, 3.117], [0.0, 4.554, 3.117], [-6.233, 8.852, 3.117], [-6.233, 2.951, 3.117], [2.078, 2.951, 3.117], [-2.078, 2.951, 3.117], [-8.311, 5.901, 5.194], [-6.233, 7.249, 5.194], [-4.156, 5.901, 5.194], [-2.078, 7.249, 5.194], [4.156, 5.901, 5.194], [-10.389, 7.249, 5.194], [0.0, 5.901, 5.194], [-2.078, 1.348, 5.194], [-4.122, 4.493, 7.207], [-8.341, 10.458, 7.246], [-8.313, 4.538, 7.309], [-0.004, 4.575, 7.344], [-6.254, 8.886, 7.228], [-10.419, 8.852, 7.267], [-2.075, 8.838, 7.275], [-2.035, 2.908, 7.297], [-4.167, 5.991, 9.111], [-8.235, 11.807, 9.264], [-6.304, 7.183, 9.217], [-8.356, 5.781, 9.455], [-10.346, 7.274, 9.391], [-0.001, 5.867, 9.478], [-2.072, 7.282, 9.41], [-2.066, 1.347, 9.49], [-4.488, 4.828, 11.209], [-7.979, 10.42, 11.306], [-2.498, 3.269, 11.362], [-5.934, 8.485, 11.402], [-10.049, 8.948, 11.441], [-2.231, 8.868, 11.542], [0.065, 4.464, 11.584], [-8.428, 4.655, 11.699], [-0.184, 1.497, 12.351], [-6.554, 10.796, 13.377], [-4.157, 5.953, 13.362], [-1.798, 6.868, 13.335], [-10.046, 7.398, 13.659], [-2.692, 1.88, 13.748], [-6.099, 7.604, 13.971], [0.485, 4.659, 14.153], [-4.922, 3.156, 14.451], [-8.092, 5.527, 15.103], [-0.22, 6.697, 15.333], [-5.236, 5.385, 15.431], [1.149, 2.665, 15.401], [-6.497, 9.572, 15.446], [3.194, 5.924, 15.745], [-3.459, 7.942, 15.829], [-2.194, 4.102, 15.836], [-8.785, 8.549, 15.933], [-4.971, 3.099, 16.927], [0.646, 4.789, 17.031], [-10.696, 6.154, 16.883], [-6.214, 7.477, 17.15], [1.146, 7.377, 17.657], [-0.338, 2.247, 17.647], [-5.052, 9.945, 17.708], [-1.373, 6.473, 17.782], [-6.549, 4.906, 17.85], [-7.676, 9.789, 17.823], [-4.122, 5.907, 17.888], [-10.276, 8.761, 17.895], [-8.478, 6.748, 18.069], [2.78, 5.412, 18.617], [-3.164, 8.344, 18.741], [-2.195, 3.915, 18.641], [-5.977, 7.598, 20.078], [-11.009, 6.303, 19.811], [0.335, 4.674, 20.052], [-4.702, 3.14, 19.971], [-8.009, 4.92, 19.983], [-8.878, 9.022, 20.04], [-1.677, 1.7, 19.974], [-2.746, 6.011, 20.062], [-8.671, 6.855, 21.675], [3.233, 5.424, 21.484], [-2.215, 4.051, 21.782], [-3.287, 8.447, 21.301], [-4.119, 6.003, 22.271], [-5.081, 10.118, 22.24], [-10.291, 8.969, 22.284], [1.22, 7.054, 22.255], [-6.597, 4.961, 22.206], [-7.671, 9.284, 22.354], [-0.454, 2.127, 22.275], [-1.44, 6.732, 22.241], [-5.885, 7.653, 23.284], [-11.052, 6.176, 22.771], [0.165, 4.667, 23.016], [-4.529, 3.316, 22.864], [-3.129, 8.471, 24.384], [-8.504, 6.873, 24.618], [3.02, 5.438, 24.549], [-2.289, 4.168, 24.711], [-5.401, 5.317, 24.531], [-6.386, 10.131, 24.503], [0.974, 2.331, 24.466], [-0.128, 7.076, 24.513]]}, "structure_relaxed_in_r2scan": {"lattice_angstrom": [[4.156, 5.901, 0.0], [-12.467, 5.901, 0.0], [-6.464, 0.334, 42.683]], "species": ["Ir", "Ir", "Ir", "Ir", "Ir", "Ir", "Ir", "Ir", "Ir", "Ir", "Ir", "Ir", "Ir", "Ir", "Ir", "Ir", "La", "La", "Al", "Ir", "La", "La", "Ir", "Ir", "Al", "As", "As", "As", "La", "As", "Al", "Al", "As", "As", "As", "In", "In", "In", "As", "In", "Al", "Al", "Al", "Al", "As", "As", "As", "As", "As", "As", "As", "As", "In", "In", "In", "In", "Al", "As", "Al", "As", "Al", "As", "Al", "As", "As", "As", "As", "As", "In", "In", "In", "In", "Al", "As", "Al", "As", "Al", "As", "Al", "As", "As", "As", "As", "As", "In", "In", "In", "In", "Al", "As", "Al", "As", "Al", "As", "Al", "As", "As", "As", "As", "As", "In", "In", "In", "In", "Al", "Al", "As", "Al", "As", "Al", "As", "As", "As", "As", "In", "In", "In", "In", "As", "As", "La", "Al", "Al", "As", "As", "As", "As", "Al", "Al", "La", "Ir", "Ir", "Ir", "Ir", "La", "La", "La", "Al", "Ir", "Ir", "Ir", "Ir", "Ir", "Ir", "Ir", "Ir", "Ir", "Ir", "Ir", "Ir", "Ir", "Ir", "Ir", "Ir", "La", "La", "La", "La", "Ir", "Ir", "Ir", "Ir", "Ir", "Ir", "Ir", "Ir", "Ir", "Ir", "Ir", "Ir", "Ir", "Ir", "Ir", "Ir", "Ir", "Ir", "Ir", "Ir", "La", "La", "La", "La", "Ir", "Ir", "Ir", "Ir"], "cartesian_positions_angstrom": [[-5.621, 10.21, -16.897], [1.656, 2.794, -16.521], [0.754, 7.42, -16.798], [-4.77, 5.817, -16.49], [-6.452, 7.79, -15.895], [-8.98, 6.812, -15.896], [-0.241, 4.625, -15.842], [2.354, 5.415, -15.862], [-2.818, 4.057, -15.837], [-5.35, 3.137, -15.869], [-3.814, 8.402, -15.82], [-11.658, 6.11, -15.868], [-1.136, 1.998, -15.309], [-1.977, 6.498, -15.058], [-8.462, 9.412, -14.911], [-6.873, 5.218, -14.872], [-5.619, 10.36, -13.999], [1.276, 2.868, -13.689], [-7.715, 7.299, -13.736], [-2.438, 8.798, -13.643], [0.476, 7.201, -13.737], [-4.204, 5.993, -13.528], [-1.504, 4.064, -13.504], [3.579, 5.873, -13.497], [-8.333, 9.579, -12.449], [-1.312, 2.052, -11.966], [-6.167, 8.166, -11.85], [-1.986, 7.736, -11.559], [-6.899, 5.081, -11.478], [-9.546, 7.209, -11.437], [-11.915, 6.272, -11.388], [-1.309, 5.34, -11.489], [-4.163, 4.651, -9.574], [-0.04, 4.595, -9.437], [-8.232, 10.693, -9.36], [-10.286, 8.974, -9.477], [-2.116, 2.87, -9.458], [-6.304, 8.87, -9.303], [-8.323, 4.408, -9.072], [-1.983, 8.801, -9.105], [-4.179, 5.808, -7.377], [0.012, 5.843, -7.302], [-8.35, 5.921, -7.221], [-8.29, 11.887, -7.229], [-10.378, 7.358, -7.336], [-2.105, 1.351, -7.3], [-6.255, 7.208, -7.278], [-2.074, 7.125, -7.179], [-8.311, 4.554, -5.194], [-4.156, 4.554, -5.194], [-8.311, 10.455, -5.194], [0.0, 4.554, -5.194], [-6.233, 8.852, -5.194], [-6.233, 2.951, -5.194], [2.078, 2.951, -5.194], [-2.078, 2.951, -5.194], [-8.311, 5.901, -3.117], [-6.233, 7.249, -3.117], [-4.156, 5.901, -3.117], [-2.078, 7.249, -3.117], [4.156, 5.901, -3.117], [-10.389, 7.249, -3.117], [0.0, 5.901, -3.117], [-2.078, 1.348, -3.117], [-8.311, 4.554, -1.039], [-4.156, 4.554, -1.039], [-8.311, 10.455, -1.039], [0.0, 4.554, -1.039], [-6.233, 8.852, -1.039], [-6.233, 2.951, -1.039], [2.078, 2.951, -1.039], [-2.078, 2.951, -1.039], [-8.311, 5.901, 1.039], [-6.233, 7.249, 1.039], [-4.156, 5.901, 1.039], [-2.078, 7.249, 1.039], [4.156, 5.901, 1.039], [-10.389, 7.249, 1.039], [0.0, 5.901, 1.039], [-2.078, 1.348, 1.039], [-8.311, 4.554, 3.117], [-4.156, 4.554, 3.117], [-8.311, 10.455, 3.117], [0.0, 4.554, 3.117], [-6.233, 8.852, 3.117], [-6.233, 2.951, 3.117], [2.078, 2.951, 3.117], [-2.078, 2.951, 3.117], [-8.311, 5.901, 5.194], [-6.233, 7.249, 5.194], [-4.156, 5.901, 5.194], [-2.078, 7.249, 5.194], [4.156, 5.901, 5.194], [-10.389, 7.249, 5.194], [0.0, 5.901, 5.194], [-2.078, 1.348, 5.194], [-4.121, 4.495, 7.203], [-8.331, 10.467, 7.24], [-8.303, 4.534, 7.295], [0.005, 4.576, 7.329], [-6.252, 8.886, 7.236], [-10.405, 8.85, 7.279], [-2.066, 8.822, 7.297], [-2.03, 2.905, 7.31], [-4.156, 5.982, 9.131], [-8.225, 11.813, 9.276], [-6.298, 7.182, 9.216], [-8.353, 5.776, 9.449], [-10.331, 7.279, 9.389], [0.02, 5.852, 9.485], [-2.056, 7.271, 9.423], [-2.05, 1.343, 9.477], [-4.478, 4.817, 11.221], [-7.989, 10.454, 11.315], [-2.493, 3.252, 11.354], [-5.971, 8.496, 11.415], [-10.043, 8.948, 11.45], [-2.214, 8.854, 11.581], [0.059, 4.456, 11.587], [-8.421, 4.633, 11.677], [-0.175, 1.515, 12.473], [-6.569, 10.845, 13.401], [-4.13, 6.008, 13.35], [-1.764, 6.837, 13.326], [-9.995, 7.436, 13.688], [-2.71, 1.92, 13.738], [-6.08, 7.621, 13.964], [0.518, 4.702, 14.201], [-4.868, 3.207, 14.418], [-8.074, 5.487, 15.02], [-0.226, 6.755, 15.38], [-5.232, 5.435, 15.408], [1.136, 2.679, 15.406], [-6.498, 9.576, 15.435], [3.109, 5.949, 15.807], [-3.394, 7.962, 15.881], [-2.153, 4.155, 15.83], [-8.779, 8.507, 15.949], [-4.841, 3.169, 16.873], [0.614, 4.796, 17.044], [-10.739, 6.172, 16.823], [-6.256, 7.478, 17.123], [1.139, 7.351, 17.689], [-0.34, 2.263, 17.723], [-5.076, 9.948, 17.681], [-1.422, 6.574, 17.793], [-6.56, 4.887, 17.801], [-7.699, 9.798, 17.82], [-4.112, 5.832, 17.866], [-10.284, 8.721, 17.896], [-8.518, 6.643, 17.952], [2.763, 5.417, 18.727], [-3.308, 8.3, 18.84], [-2.239, 3.928, 18.62], [-6.023, 7.58, 20.09], [-11.019, 6.289, 19.836], [0.302, 4.692, 20.093], [-4.755, 3.162, 19.974], [-8.002, 4.877, 19.953], [-8.912, 9.063, 20.035], [-1.695, 1.794, 20.023], [-2.788, 6.005, 20.063], [-8.697, 6.809, 21.711], [3.183, 5.396, 21.436], [-2.235, 4.026, 21.862], [-3.261, 8.462, 21.36], [-4.133, 5.952, 22.292], [-5.09, 10.102, 22.287], [-10.305, 8.866, 22.358], [1.149, 7.14, 22.257], [-6.675, 5.045, 22.258], [-7.707, 9.29, 22.342], [-0.454, 2.037, 22.3], [-1.496, 6.688, 22.327], [-5.93, 7.614, 23.33], [-11.042, 6.157, 22.766], [0.12, 4.63, 23.058], [-4.604, 3.32, 22.87], [-3.164, 8.491, 24.449], [-8.53, 6.858, 24.663], [2.989, 5.391, 24.568], [-2.35, 3.925, 24.741], [-5.427, 5.28, 24.589], [-6.362, 10.065, 24.54], [0.864, 2.338, 24.55], [-0.19, 6.925, 24.572]]}}], "notes_on_the_results": {"notes": ["in all of its cells the two crystals have mixed, so the interface isn't abrupt: the barrier there is that of the mixed layer found, and not of the contact's own crystal and face, and the interface energy includes the heat of that reaction, as far as this thin cell and short search let it go", "the search could add or remove atoms at the chemical potentials given, as if from a reservoir, and the interface energy includes what that gained; had the two crystals been their only source, with pure elements left over or the alloy's proportions shifted, the same cells would give 0.19 J/m², or less if those elements reacted in turn"]}, "run_times": ["structure search with the learned potential PET-MAD, 2 runs (186 atoms): 582 to 1,024 s each on 16 vCPUs (AMD EPYC, Intel Xeon).", "r²SCAN relaxation in our DFT code, 2 runs (186 atoms): 328 to 1,033 s each on 60 vCPUs (AMD EPYC, Intel Xeon).", "r²SCAN single point in our DFT code (186 atoms): 2,274 s on 60 vCPUs (Intel Xeon).", "r²SCAN single point in our DFT code (186 atoms): 149 s on 60 vCPUs (AMD EPYC)."]}